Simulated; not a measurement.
{"formula": "SnO", "space_group": "P2_12_12_1", "property": "refractive index and optical absorption", "method": {"name": "r²SCAN by independent particles, moved to HSE06's gap, without excitons, local fields, phonons or spin–orbit coupling", "program": "dft", "known_error": "In our tests on 54 crystals with direct gaps over 1.2 eV, it missed the refractive index measured below the gap by 3% on average, while Abbe numbers were about a quarter too high, and absorption near the edge was often only half the measured."}, "notes": ["The onsets share the error of HSE06's gap. In our tests on 31 oxides and halides of Zn, Cd, Ga, In, Ge, Sn or Sb, HSE06's gap was nearly always narrower than the measured one, by 0.55 eV on average."], "caution": "The crystal's structure or ground state is in some doubt; see the notes after the results.", "structure": {"cell": {"a": 4.979, "b": 5.519, "c": 11.438}, "sites": [["Sn", "4a", 0.148, 0.0026, 0.4841], ["Sn", "4a", 0.2106, 0.6855, 0.7511], ["O", "4a", 0.0111, 0.0465, 0.3088], ["O", "4a", 0.1931, 0.6537, 0.9376]], "relaxed_in": "r²SCAN", "starting_structure": "a calculated one from the Alexandria database"}, "values": {"refractive_index_at_long_wavelengths": 2.63, "electronic_permittivity": 6.97, "refractive_index_at_589_nm": 2.88, "refractive_index_at_589_nm_by_polarisation": {"along a": 2.78, "along b": 2.96, "along c": 2.92}, "birefringence_at_long_wavelengths": 0.399, "birefringence_at_589_nm": 0.186, "abbe_number": null, "onset_of_direct_absorption_at_1_per_μm_eV": 1.6, "onset_above_band_gap_eV": 0.35, "onset_of_direct_absorption_at_10_per_μm_eV": 2.39, "direct_absorption_at_589_nm_per_μm": 9.4, "efficiency_of_an_ideal_solar_cell_0.5_μm_thick_by_direct_absorption_percent": 23.9}, "measured": ["Measured on SnO (P4/nmm): refractive index 2.78 (at 589 nm)."], "ground_state": {"method": "r²SCAN", "program": "dft", "energy_above_hull_meV_per_atom": 111, "magnetic_order": "none"}, "notes_on_the_results": {"notes": ["Every transition is moved up by 0.32 eV, which makes the least direct gap 1.25 eV, as in HSE06. That is also its band gap.", "The transition across r²SCAN's least direct gap, at Γ, is forbidden or nearly so: its Kane energy 2|p|²/m is under 0.01 eV. The first transition at that point whose mean Kane energy is 1 eV or more lies 0.36 eV higher.", "Direct absorption that is under 1 per μm, but can still matter in a thick piece, begins at the least direct gap of 1.25 eV.", "Some polarisation reaches 1 per μm at 1.57 eV, and at 2.27 eV all of them do, a spread of 0.71 eV. By axis, it is first reached at 2.00 eV along a, 1.57 eV along b and 2.27 eV along c.", "Up to 8 eV, the mean ε₂, smoothed by 0.1 eV, has a peak of 8.9 at 4.3 eV.", "Light of 589 nm lies above the direct gap, so the index there is the real part of a complex one, which we haven't tested and which can change fast with the wavelength. The mean index doesn't rise from 656 nm to 486, where it is 3.05 and 2.97, so it has no Abbe number.", "The mean indices, the absorption, its onsets and the efficiency are from n and k averaged over the three principal polarisations, whose permittivities are the eigenvalues of the complex tensor. The electronic permittivity is the mean of those eigenvalues in the static limit, and so needn't be the mean index squared. At 589 nm the three polarisations have indices of 2.78, 2.92 and 2.96, and coefficients 4πk/λ of 1.4, 0.24 and 27 per μm. Where the polarisations differ much, a real film or powder can be far from their mean, depending on its grains' size and orientation.", "Sunlight (AM1.5G) offers 37.6 mA/cm² above the band gap of 1.25 eV, of which a film 500 nm thick on a mirror, with no reflection at its front, absorbs 27.4. With only the radiative loss of a perfect absorber with that gap, a film's efficiency would be 23.9%.", "The remaining notes are on the crystal's structure and ground state.", "Another structure of this formula, a measured one (COD 1100021) in space group P4/nmm, lies 71 meV per atom below the crystal.", "At its size, the gap in r²SCAN is typically 20 to 40% too narrow, by our tests, and can be under half the real one."]}, "run_times": {"this_property": ["HSE06 single point (16 atoms, 64 k-points): 44 s on 16 vCPUs (AMD EPYC).", "r²SCAN single point with independent-particle optics (16 atoms, 120 k-points, 60-point k-mesh for the optics, 141 bands, k·p interpolation between the k-points): 1.8 min on 4 vCPUs (AMD EPYC).", "r²SCAN single point with independent-particle optics (16 atoms, 120 k-points, 1 k-point for the optics, 23 empty bands): 43 s on 4 vCPUs (AMD EPYC).", "Together these used 22 vCPU-minutes."]}}